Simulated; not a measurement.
{"formula": "Bi", "space_group": "Cmmm", "property": "orbital make-up of the electronic states", "method": {"name": "r²SCAN+rVV10, with Löwdin's projections of the states", "program": "our DFT code", "known_error": "In our tests on 61 crystals, our DFT code and VASP agreed within 0.05 eV on a centre and 1 point on a share nine times in ten, but another choice of orbitals often changes a share by 10 to 60% of itself, and typically moves a centre by 0.1 eV, or by 0.3 for an early metal's d and 0.7 for a metal's p."}, "notes": ["Our DFT code projects the states on free atoms' orbitals, made orthogonal by Löwdin's method, and our own script averages over energy, so counts and shares are approximate.", "A shell's centre is the mean energy of the middle 80% of its filled states, over all its element's atoms, and its marks are the means around their 10% and 90% points. Its count includes its share of the bonds, so a formally empty shell has one too.", "Energies are from the Fermi level, and states are counted down to −17 eV. A shell may have gaps between its marks, so its centre is a mean and needn't be a level. Weight in a distant band can pull a mark far out, and the centre too.", "Densities of states are of both spins, and are converged to about 5%, except beside narrow peaks and in dips. Those at the Fermi level are averaged over about 0.1 eV, so beside a steep edge they take in its tail.", "The rest of the states lies in shells that aren't named, such as most elements' outer s, or in no orbital, as between the atoms.", "These states are calculated without spin–orbit coupling, which would split Bi 6p."], "structure": {"cell": {"a": 4.571, "b": 13.702, "c": 6.522}, "sites": [["Bi", "4k", 0, 0, 0.2384], ["Bi", "8n", 0, 0.3339, 0.2596]], "relaxed_in": "r²SCAN+rVV10", "starting_structure": "a calculated one from the Open Quantum Materials Database"}, "values": {"filled_shells": {"Bi 6s": {"electrons_per_atom": 1.9, "centre_eV": -10.82, "lower_mark_eV": -12.7, "upper_mark_eV": -6.4}, "Bi 6p": {"electrons_per_atom": 3.1, "centre_eV": -2.61, "lower_mark_eV": -7.2, "upper_mark_eV": -0.7}}, "states_at_the_fermi_level_per_eV_per_atom": 0.49, "mean_states_per_eV_per_atom_in_ranges_from_the_fermi_level": {"−1.5 to 0 eV": 0.56, "−0.3 to 0 eV": 0.5, "0 to 0.3 eV": 0.5, "0 to 1.5 eV": 0.5}, "shares_at_the_fermi_level_percent": {"Bi 6p": 90, "Bi 6s": 8, "the rest": 2}, "states_at_the_fermi_level_per_eV_per_atom_of_its_element": {"Bi 6s": 0.041, "Bi 6p": 0.44}}, "ground_state": {"method": "r²SCAN+rVV10", "program": "our DFT code", "energy_above_hull_meV_per_atom": 53, "magnetic_order": "none"}, "notes_on_the_results": {"notes": ["Within 1.5 eV of the Fermi level the density of states, per eV and atom and averaged over about 0.1 eV, is highest (0.70) at the lower end of that range. Within 1.5 eV of the Fermi level it is lowest (0.45) at the upper end of that range.", "The remaining notes are on the crystal's structure and ground state.", "The crystal's relaxation began in space group C2/m with 6 atoms in the primitive cell, and ended within 0.03 Å of the higher symmetry of space group Cmmm.", "The crystal lies 53 meV per atom above another structure of this formula, a measured one (COD 9009658) in space group R-3m."]}, "run_times": {"this_property": ["Our DFT code, r²SCAN+rVV10 single point with density of states (6 atoms, 384 k-points, 2,250-point k-mesh for the density of states): 35 s on 16 vCPUs (AMD EPYC)."]}}